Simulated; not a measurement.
{"formula": "KBaTiF6", "space_group": "C2/c", "property": "band gap", "method": {"name": "HSE06, without phonons or spin–orbit coupling", "program": "dft", "known_error": "In our tests on 44 magnetic insulators of 3d metals, HSE06 missed the measured gap, mostly an edge of absorption, by 0.7 eV on average, and was usually too wide."}, "notes": ["Excitations within a partly filled d shell can absorb light far below this gap.", "The remaining notes are on the crystal's structure and ground state.", "r²SCAN+U can choose the wrong magnetic order, or give one to a crystal that really has none.", "A U can give moments to a compound with one d electron that really has none, as it does the metal SrVO₃, and VO₂, whose ions really pair.", "With a U, an order of the d orbitals can distort a crystal far more than it really does."], "caution": "The crystal's structure or ground state is in some doubt; see the notes after the results.", "structure": {"cell": {"a": 6.144, "b": 10.474, "c": 10.258, "beta": 90.09}, "sites": [["K", "4e", 0, 0.3331, 0.25], ["Ba", "4a", 0, 0, 0], ["Ti", "4e", 0, 0.6658, 0.25], ["F", "8f", 0.1245, 0.1974, 0.6392], ["F", "8f", 0.1452, 0.4606, 0.6379], ["F", "8f", 0.2291, 0.1587, 0.1396]], "relaxed_in": "r²SCAN+U (U = 1.4 eV on Ti)", "starting_structure": "a calculated one from the Alexandria database"}, "values": {"band_gap_eV": 3.31, "gap_type": "direct", "valence_top_at": "Γ", "conduction_bottom_at": "Γ", "least_direct_gap_eV": 3.31, "sizes_of_the_largest_moments_within_atomic_spheres_μB": {"Ti": 0.72}}, "ground_state": {"method": "r²SCAN+U", "program": "dft", "energy_above_hull_meV_per_atom": 63, "band_gap_eV": 2.0, "magnetic_order": "ferromagnetic", "kind_of_order_is_decided_in_this_method": false}, "notes_on_the_results": {"notes": ["Both edges belong to the majority spin.", "The remaining notes are on the crystal's structure and ground state.", "The crystal's relaxation began in space group P-31c with 18 atoms in the primitive cell, and didn't keep that symmetry.", "The magnetic order is undecided, since the lowest states are too close to rank with confidence.", "The gap depends on the order: in r²SCAN+U and on the same k-points, another state, with opposed spins and no net moment, has a gap that is 0.06 eV wider."]}, "run_times": {"this_property": ["HSE06 single point with band energies (18 atoms, 24 k-points, bands at 3 k-points, spin-polarised): 66 s on 16 vCPUs (Intel Xeon)."]}}